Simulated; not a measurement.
{"formula": "Ni3Zn2Ga2", "space_group": "R-3m", "property": "electric field gradients and quadrupole couplings", "method": {"name": "r²SCAN", "program": "our DFT code", "known_error": "In our tests on 74 crystals, 83 quadrupole couplings of various elements lay typically 10% from the measured ones, and within 25% four times in five, though small ones can be far off."}, "notes": ["The gradients are for atoms at rest. Vzz is the tensor's principal value of largest size. A coupling is the size of eQVzz/h, for the isotope's tabulated quadrupole moment Q (Stone, IAEA, INDC(NDS)-0833, 2021). A site's number counts its element's sites in the structure's order."], "caution": "Some of these results are doubtful; see the notes after them.", "structure": {"cell": {"a": 4.012, "c": 19.304}, "sites": [["Ni", "3a", 0, 0, 0], ["Ni", "6c", 0, 0, 0.2603], ["Zn", "6c", 0, 0, 0.1324], ["Ga", "6c", 0, 0, 0.3873]], "relaxed_in": "r²SCAN", "starting_structure": "a calculated one from the Alexandria database"}, "values": {"sites": {"Ni1": {"Vzz_1e21_V_per_m2": null}, "Ni2": {"Vzz_1e21_V_per_m2": -1.11, "asymmetry": 0.0, "isotope": "61Ni", "quadrupole_coupling_size_MHz": 4.35, "highest_NQR_line_MHz": 2.18}, "Zn": {"Vzz_1e21_V_per_m2": -4.25, "asymmetry": 0.0, "isotope": "67Zn", "quadrupole_coupling_size_MHz": 12.5, "highest_NQR_line_MHz": 3.76}, "Ga": {"Vzz_1e21_V_per_m2": 7.65, "asymmetry": 0.0, "Vzz_axis": "along c (towards a neighbouring Ni)", "isotope": "69Ga", "quadrupole_coupling_size_MHz": 31.6, "highest_NQR_line_MHz": 15.8}}}, "ground_state": {"method": "r²SCAN", "program": "our DFT code", "energy_above_hull_meV_per_atom": 27, "magnetic_order": "none"}, "notes_on_the_results": {"notes": ["In 10²¹ V/m², Vzz comes out as +0.08 (asymmetry 0.00) at Ni1. That isn't given as a value, since it changes much with the k-points.", "By Löwdin's projections, Ga's p orbital along the axis of Vzz holds 0.85 electrons, and the two across it 0.97 each on average. These counts move charge from anions to cations, so they compare only between sites with like neighbours, and to about 0.03 electron. In our tests an imbalance of under 0.2 electron followed the gradient poorly.", "The gradient at Ni2 is less sure than the known error says. In our repeats of gradients over 0.3 × 10²¹ V/m² that passed our other checks, our DFT code's and VASP's sizes differed by over a quarter at 17 of 48 sites of Ni and 12 of 44 of Ir, against 4% of all others.", "At Ni2 and Zn, a coarser mesh of k-points may change the gradient by up to a quarter, or by 0.04 × 10²¹ V/m² where it is small."]}, "run_times": {"this_property": ["Our DFT code, r²SCAN single point with electric field gradients (7 atoms, 5,324 k-points): 12 s on 16 vCPUs (AMD EPYC).", "Our DFT code, r²SCAN single point with electric field gradients (7 atoms, 2,048 k-points): 27 s on 4 vCPUs (AMD EPYC).", "Our DFT code, r²SCAN single point (7 atoms, 1,323 k-points): 22 s on 4 vCPUs (AMD EPYC).", "Together these used 6.5 vCPU-minutes."]}}